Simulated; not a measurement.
{"formula": "MnCo2Al4", "space_group": "R-3m", "property": "magnetic ground state among collinear orders", "method": {"name": "r²SCAN", "program": "dft", "known_error": "On metals of V to Ni other than oxides and halides in our tests, it told rightly whether a magnet has a net moment or is an antiferromagnet in 82 of 96, made strong magnets' net moments 14% too large on average, and gave moments to 13 of 22 that have no magnetic order. Its competing phases and elements may have used one too. Put on one zero, their energies agreed within 0.13 meV per atom in nine of ten, but about one magnetic run in fifty ended in another state."}, "notes": ["The moments are spins alone, and a site's is that within a sphere whose radius is about 0.4 of its atom's shortest bond.", "A label such as Al2 counts that element's sites, in the structure's order.", "r²SCAN puts the magnetic metals Cr, Fe and Co too low in energy beside many of their compounds, so one that has been made can seem unstable, most of all where that element is among its competing phases.", "r²SCAN can give a metal moments that are too large, or that the real one lacks, and can choose the wrong order."], "caution": "Some of these results are doubtful; see the notes after them.", "structure": {"cell": {"a": 4.072, "c": 19.347}, "sites": [["Mn", "3a", 0, 0, 0], ["Co", "6c", 0, 0, 0.2584], ["Al", "6c", 0, 0, 0.1326], ["Al", "6c", 0, 0, 0.3897]], "relaxed_in": "r²SCAN", "starting_structure": "a calculated one from the Alexandria database"}, "values": {"magnetic_order": "antiferromagnetic", "kind_of_order_is_decided_in_this_method": true, "net_moment_μB_per_formula_unit": 0.0, "site_moments_μB": {"Mn": [3.17, -3.17], "Co": [0.25, -0.25], "Al2": [0.04, -0.04]}, "list_of_orders": [{"order": "the ground state's order (spins opposed in none of the Mn–Mn pairs at 4.07 Å, all at 6.87 Å and none at 7.05 Å)", "energy_meV_per_magnetic_atom": -21}, {"order": "parallel spins", "energy_meV_per_magnetic_atom": 0}, {"order": "spins opposed in 2/3 of the Mn–Mn pairs at 4.07 Å, 2/3 at 6.87 Å and 1/3 at 7.05 Å", "energy_meV_per_magnetic_atom": 99}, {"order": "spins opposed in 2/3 of the Mn–Mn pairs at 4.07 Å, 1/3 at 6.87 Å and 1/3 at 7.05 Å", "energy_meV_per_magnetic_atom": 110}]}, "ground_state": {"method": "r²SCAN", "program": "dft", "energy_above_hull_meV_per_atom": 21}, "notes_on_the_results": {"notes": ["By their coarse meshes of k-points, the list's energies can be several meV off.", "Spins are parallel out to 4.07 Å, and opposed in all of the Mn–Mn pairs at 6.86 Å and in none at 7.05 Å. The spins form alternating (001) layers, 6.4 Å apart.", "This is the lowest state found from six collinear starts. The list's distances and energies, per Mn, are from rougher runs with fewer k-points, on the structure relaxed from parallel spins. With the two compared states relaxed and with the full k-points, this state lies 15.7 meV per Mn below parallel spins. The list leaves out further states, from +118 up."]}}